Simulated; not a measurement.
{"formula": "Zr3Au4Ge4", "space_group": "Pm", "property": "Mössbauer parameters", "of": {"nucleus": "197Au"}, "method": {"name": "r²SCAN", "program": "dft", "known_error": "Those of linear gold(I) were 11 to 38% too small, and those of square-planar gold(III) up to 1.9 mm/s off, most of all where the measured one is near zero."}, "notes": ["Spin–orbit coupling is left out, which can move the gradients at and beside Au. In our tests it moved some heavy elements' by next to nothing, and Bi's in Bi₂Se₃ by over half.", "The line was fitted to shifts from −1.47 to +2.45 mm/s, so one outside that range may be further off."], "structure": {"cell": {"a": 6.666, "b": 4.04, "c": 7.884, "beta": 89.76}, "sites": [["Zr", "1a", 0, 0, 0], ["Zr", "1a", 0.4936, 0, 0.1264], ["Zr", "1b", 0.5619, 0.5, 0.497], ["Au", "1a", 0.3851, 0, 0.7455], ["Au", "1a", 0.8757, 0, 0.3828], ["Au", "1b", 0.1791, 0.5, 0.2615], ["Au", "1b", 0.6753, 0.5, 0.862], ["Ge", "1a", 0.2806, 0, 0.4387], ["Ge", "1a", 0.824, 0, 0.6951], ["Ge", "1b", 0.2693, 0.5, 0.9338], ["Ge", "1b", 0.7753, 0.5, 0.1804]], "relaxed_in": "r²SCAN", "starting_structure": "a calculated one from the Open Quantum Materials Database"}, "values": {"sites": {"Au1": {"isomer_shift_mm_per_s": null, "quadrupole_splitting_mm_per_s": -1.67, "Vzz_1e21_V_per_m2": -15.7, "asymmetry": 0.01, "Vzz_axis": "at 20° to its shortest bond (to Ge)"}, "Au2": {"isomer_shift_mm_per_s": null, "quadrupole_splitting_mm_per_s": -1.51, "Vzz_1e21_V_per_m2": -13.4, "asymmetry": 0.62, "Vzz_axis": "towards a neighbouring Ge"}, "Au3": {"isomer_shift_mm_per_s": null, "quadrupole_splitting_mm_per_s": 1.27, "Vzz_1e21_V_per_m2": 11.9, "asymmetry": 0.23, "Vzz_axis": "at 81° to its shortest bond (to Ge)"}, "Au4": {"isomer_shift_mm_per_s": null, "quadrupole_splitting_mm_per_s": 0.98, "Vzz_1e21_V_per_m2": 9.0, "asymmetry": 0.4, "Vzz_axis": "at 53° to its shortest bond (to Ge)"}}}, "ground_state": {"method": "r²SCAN", "program": "dft", "energy_above_hull_meV_per_atom": 75, "magnetic_order": "none"}, "notes_on_the_results": {"notes": ["The parameters are for atoms at rest. Velocities are for the γ ray of 77.3 keV. The splitting has the sign of eQVzz, for the ground level's tabulated quadrupole moment Q of +547 mb (Stone, IAEA, INDC(NDS)-0833, 2021). A site's number counts its element's sites in the structure's order.", "At Au1 the isomer shift comes out as +2.20 mm/s.", "At Au2 the isomer shift comes out as +2.18 mm/s.", "At Au3 the isomer shift comes out as +2.13 mm/s.", "At Au4 the isomer shift comes out as +2.48 mm/s.", "By Löwdin's projections in the DFT code, Au1's d orbitals hold 9.58 electrons, and dxy + dx²−y² − (dxz + dyz)/2 − dz² is +0.06, with z along the axis of Vzz; Au2's d orbitals hold 9.58 electrons, and dxy + dx²−y² − (dxz + dyz)/2 − dz² is +0.04, with z along the axis of Vzz; Au3's d orbitals hold 9.55 electrons, and dxy + dx²−y² − (dxz + dyz)/2 − dz² is −0.04, with z along the axis of Vzz. These counts move charge from anions to cations, so they compare only between sites with like neighbours, and to about 0.03 electron. A positive imbalance makes Vzz more positive, but uneven p orbitals, which aren't counted, often outweigh it.", "The isomer shift is against a source in Pt, from the density at the nucleus by a straight line that is fitted to the measured shifts of 12 sites. It misses those by nearly a fifth of their range, so the shift isn't given as a value."]}, "run_times": {"this_property": ["r²SCAN single point with electric field gradients (11 atoms, 864 k-points): 3.4 min on 4 vCPUs (Intel Xeon).", "r²SCAN single point with electric field gradients on a coarser k-mesh as a check (11 atoms, 420 k-points): 2.0 min on 4 vCPUs (Intel Xeon).", "r²SCAN single point (11 atoms, 420 k-points): 45 s on 16 vCPUs (Intel Xeon).", "Together these used 34 vCPU-minutes."]}}